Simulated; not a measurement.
{"formula": "PdRuO4", "space_group": "Cmmm", "property": "magnetic ordering temperature, exchange couplings and magnons", "method": {"name": "r²SCAN linear response, with a classical Monte Carlo", "program": "The DFT code and UppASD 6.0.2"}, "notes": ["These values belong to the calculated collinear order, which may well not be the real one, and another order would have others.", "The spins are turned slightly, with all the electrons free to relax, and the energy is mapped on E = −Σ J e·e over pairs of unit vectors, so a positive J favours parallel spins.", "The Curie–Weiss temperature is much rougher than an ordering temperature, and can have the wrong sign where couplings compete.", "A coupling's neighbours are the number of such pairs that an atom of its first site has, on average.", "The remaining notes are on the crystal's structure and ground state.", "Without a U, r²SCAN can turn an insulating oxide or halide with moments into a metal.", "r²SCAN can give a metal moments that are too large, or that the real one lacks, and can choose the wrong order."], "caution": "Some of these results are doubtful; see the notes after them.", "values": {"neel_temperature_K": 255, "mean_field_temperature_K": 418, "curie_weiss_temperature_K": -190, "model_keeps_the_order": true, "magnon_bandwidth_meV": 139, "fastest_magnon_speed_km_per_s": 62, "slowest_magnon_speed_km_per_s": 20, "mean_spins_with_what_they_induce_μB": {"Ru": 1.79}, "chief_couplings": [{"pair": "Ru–Ru", "distance_Å": 3.11, "neighbours": 2, "spins": "opposed", "J_meV": -36.7}, {"pair": "Ru–Ru", "distance_Å": 4.53, "neighbours": 4, "spins": "opposed", "J_meV": -0.6}, {"pair": "Ru–Ru", "distance_Å": 5.5, "neighbours": 8, "spins": "parallel", "J_meV": 0.9}, {"pair": "Ru–Ru", "distance_Å": 6.22, "neighbours": 2, "spins": "parallel", "J_meV": 6.2}, {"pair": "Ru–Ru", "distance_Å": 6.4, "neighbours": 2, "spins": "parallel", "J_meV": 1.4}, {"pair": "Ru–Ru", "distance_Å": 6.42, "neighbours": 2, "spins": "parallel", "J_meV": 1.7}]}, "structure": {"cell": {"a": 6.417, "b": 6.397, "c": 3.11}, "sites": [["Pd", "2a", 0, 0, 0], ["Ru", "2c", 0.5, 0, 0.5], ["O", "4h", 0.1975, 0, 0.5], ["O", "4i", 0, 0.3119, 0]], "relaxed_in": "r²SCAN", "starting_structure": "a calculated one from the Open Quantum Materials Database"}, "ground_state": {"method": "r²SCAN", "program": "dft", "energy_above_hull_meV_per_atom": 0, "magnetic_order": "antiferromagnetic"}, "notes_on_the_results": {"notes": ["An oxide or a halide without a gap is often a false metal, whose couplings can be far from the real crystal's.", "In this calculation it is a metal.", "All of one atom's couplings add up to: Ru +108 meV. In such a sum each counts as positive where it favours this order. The model fades them out between 12 and 24 Å, and each sum is of the faded ones, though the chief couplings are given whole. In the model, parallel spins lie 79 meV per spin above this order, with the structure held.", "In the model this order is stable against every small turn, so no spiral, canting or other order lies lower.", "The magnons are from linear spin-wave theory without anisotropy. The higher magnons would be broadened by the electrons' spin flips.", "The response is on a k-mesh of 729 points, with a smearing of 0.1 eV.", "A metal's distant couplings converge slowly. In our test on 142 metals of up to 16 atoms, by the force theorem, a k-mesh 1.5 times as fine, with the couplings faded out by 36 Å, changed the mean-field temperature by a median 1%. It changed those stiffnesses and magnon speeds that we would give as values by a median 3%, and one in ten by over 14%, and it reversed the order's stability against small turns in 9 of the metals.", "The remaining notes are on the crystal's structure and ground state.", "The ground state leaves out spin–orbit coupling, which is strong on Ru, and can change or remove the moments, and with them the order and any gap."]}, "run_times": {"this_property": ["r²SCAN single point (12 atoms, 108 k-points, spin-polarised, light settings): 11 s on 4 vCPUs (AMD EPYC).", "r²SCAN single point with exchange couplings (12 atoms, 9×9×9 k-mesh, spin-polarised): 5.1 min on 8 vCPUs (Intel Xeon).", "UppASD, classical Heisenberg Monte Carlo temperature scan with the model's ground state and spin waves (2 spins and 918 couplings per cell, supercells of some thousands of spins): 11 min on 2 vCPUs (AMD EPYC).", "Together these used 64 vCPU-minutes."]}}